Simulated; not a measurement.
{"formula": "FeIr3Al4", "space_group": "I4/mmm", "property": "Bader charges", "method": {"name": "r²SCAN, with Bader's analysis of the density", "program": "our DFT code", "known_error": "In our tests on over 100 crystals, our DFT code's and VASP's mean charges of an element differed by 0.01 e in the median, and by about 0.3 e at most, in perchlorates, where our DFT code's match a calculation with all the electrons."}, "notes": ["Sites are numbered by element in the order of the structure's list, and are given only where an element's atoms differ by 0.05 e or more.", "A Bader charge is not an oxidation state: in a salt it's usually smaller, and in an alloy it also counts how the atoms share the space.", "Our own script averages the atoms' charges, and gives any maximum of the density on a bond between two like atoms of a non-metal or metalloid to those atoms.", "Electrons between the atoms, as in an electride, count as an atom's unless the density has a maximum there.", "The values leave out spin–orbit coupling.", "The remaining notes are on the crystal's structure and ground state.", "r²SCAN puts the magnetic metals Cr, Fe and Co too low in energy beside many of their compounds, so one that has been made can seem unstable, most of all where that element is among its competing phases."], "caution": "The crystal's structure or ground state is in some doubt; see the notes after the results.", "values": {"mean_charges_e": {"Fe": -0.93, "Ir": -2.67, "Al": 2.24}, "charges_of_unlike_sites_e": {"Ir1": -3.36, "Ir2": -2.33}, "mean_basin_volumes_Å3": {"Fe": 14.9, "Ir": 23.8, "Al": 4.3}}, "structure": {"cell": {"a": 4.18, "c": 11.846}, "sites": [["Fe", "2a", 0, 0, 0], ["Ir", "2b", 0, 0, 0.5], ["Ir", "4e", 0, 0, 0.2483], ["Al", "8g", 0, 0.5, 0.1203]], "relaxed_in": "r²SCAN", "starting_structure": "a guess, made by putting other elements into another crystal's structure, and relaxing or resizing it with learned potentials"}, "ground_state": {"method": "r²SCAN", "program": "our DFT code", "energy_above_hull_meV_per_atom": 7, "magnetic_order": "none"}, "notes_on_the_results": {"notes": ["The remaining notes are on the crystal's structure and ground state.", "Learned potentials relaxed some other structures of this formula and put them higher, and DFT didn't calculate them, so one may still be lower."]}, "run_times": {"this_property": ["Our DFT code, r²SCAN single point with Bader charges (8 atoms, 864 k-points): 21 s on 4 vCPUs (AMD EPYC)."]}}